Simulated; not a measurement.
{"formula": "TlCoRhSe3", "space_group": "P2_1/m", "property": "magnetic ground state among collinear orders", "method": {"name": "r²SCAN", "program": "dft", "known_error": "On insulators without a U in our tests, it told rightly whether a magnet has a net moment or is an antiferromagnet in 124 of 135, missed measured ordered moments by 0.4 μB on average, and gave an order to 9 of 22 that really have none. Its competing phases and elements may have used any of our builds. Put on one zero, their energies agreed within 0.13 meV per atom in nine of ten, but about one magnetic run in fifty ended in another state."}, "notes": ["The moments are spins alone, and a site's is that within a sphere whose radius is about 0.4 of its atom's shortest bond.", "A label such as Se2 counts that element's sites, in the structure's order.", "The values with spin–orbit coupling rest on a further run, with no atom moved and the spins started along c. All the others leave it out.", "r²SCAN's large moments can open a gap in a chalcogenide or pnictide of Fe, Co or Ni that is really a metal, as FeSe is, though a real gap may also be over twice as wide."], "caution": "Some of these results are doubtful; see the notes after them.", "values": {"magnetic_order": "antiferromagnetic", "kind_of_order_is_decided_in_this_method": true, "net_moment_μB_per_formula_unit": 0.0, "site_moments_μB": {"Co": [2.13, -2.13], "Se2": [0.04, -0.04], "Se3": [0.08, -0.08]}, "with_spin_orbit": {"sizes_of_spin_moments_μB": {"Co": 2.12}}, "without_it_on_the_same_k_points": {"sizes_of_spin_moments_μB": {"Co": 2.13}}, "list_of_orders": [{"order": "the ground state's order (spins opposed in half of the Co–Co pairs at 2.61 Å, half at 8.01 Å and half at 8.22 Å)", "energy_meV_per_magnetic_atom": -38}, {"order": "spins opposed in none of the Co–Co pairs at 2.61 Å, none at 8.01 Å and all at 8.22 Å", "energy_meV_per_magnetic_atom": -1.1}, {"order": "parallel spins", "energy_meV_per_magnetic_atom": 0}, {"order": "spins opposed in none of the Co–Co pairs at 2.61 Å, all at 8.01 Å and all at 8.22 Å", "energy_meV_per_magnetic_atom": 2.8}, {"order": "spins opposed in all of the Co–Co pairs at 2.61 Å, all at 8.01 Å and none at 8.22 Å", "energy_meV_per_magnetic_atom": 19.3}]}, "structure": {"cell": {"a": 8.058, "b": 3.746, "c": 9.81, "beta": 113.38}, "sites": [["Tl", "2e", 0.0198, 0.25, 0.2784], ["Co", "2e", 0.5203, 0.25, 0.6023], ["Rh", "2e", 0.4782, 0.25, 0.1559], ["Se", "2e", 0.3387, 0.25, 0.8818], ["Se", "2e", 0.6803, 0.25, 0.4369], ["Se", "2e", 0.7409, 0.25, 0.8477]], "relaxed_in": "r²SCAN", "starting_structure": "a calculated one from the Alexandria database"}, "ground_state": {"method": "r²SCAN", "program": "dft", "energy_above_hull_meV_per_atom": 25}, "notes_on_the_results": {"notes": ["By their coarse meshes of k-points, the list's energies can be several meV off.", "Spins are opposed in half of the Co–Co pairs at 2.67 Å and in all at 3.75 Å. The spins form alternating (012) layers, 2.9 Å apart.", "This is the lowest state found from ten collinear starts. The list's distances and energies, per Co, are from rougher runs with fewer k-points, on the structure relaxed from parallel spins. With the two compared states relaxed and with the full k-points, this state lies 66 meV per Co below parallel spins. The list leaves out further states, from +2.9 up.", "In its magnetic order, a distortion strains the crystal by up to 1.3% and shifts atoms by up to 0.08 Å, which is averaged out in the structure that is given.", "The ground state's band edges weren't searched for again with spin–orbit coupling, so its gap with that may be too wide."]}}